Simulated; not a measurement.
{"formula": "ErAl3(BO3)4", "space_group": "R32", "property": "Seebeck coefficient against doping and temperature", "of": {"carriers": "holes"}, "method": {"name": "Boltzmann equation at a constant relaxation time, on r²SCAN's bands with spin–orbit coupling", "program": "VASP 6.6.1 and BoltzTraP2 26.3.1", "known_error": "In our only tests with gaps over 1 eV in r²SCAN, on three oxides and TiCoSb, whose gaps reach 2.2 eV, it fell short of all 14 measured coefficients, typically by a third."}, "notes": ["The bands are VASP's, with its own PAW files, since our DFT code can't give spin–orbit coupling with the PAW files that we made to hold 4f in the core. So their gap without the coupling can differ from the ground state's.", "BoltzTraP2 interpolated the bands from 85 k-points that symmetry leaves distinct, and misses further points near the edges by about 1 meV.", "Each mass is that of one parabolic band with as many holes and the same conductivity or Seebeck coefficient.", "The values without an axis are for grains of all orientations side by side.", "While one sign of carrier conducts, the coefficient depends on how the relaxation time changes with energy, and not on its length. The second set of values has scattering in proportion to the density of states, which in doped crystals missed measurements by more, nearly always falling short, and sometimes had the wrong sign.", "Doping only moves the Fermi level in the static crystal's bands, which is crude at 10²¹ per cm³. Phonon drag and polarons are left out, and whether the crystal can be so doped or so heated isn't calculated.", "The remaining notes are on the crystal's structure and ground state.", "Er is calculated as trivalent, with its 4f electrons held in the core, so their moment and levels are left out. Its PAW file is pslibrary's, regenerated with an added f projector that was set by agreement with VASP.", "The gap in r²SCAN is usually too narrow, but the 4f levels that are left out, above all Pr's and Tb's, can really lie inside a wide gap, and make the real one narrower still."], "caution": "Some of these results are doubtful; see the notes after them.", "values": {"net_doping_per_cm3": [1e+18, 1e+19, 1e+20, 1e+21], "seebeck_coefficient_microvolt_per_K": {"300 K": [811, 613, 414, 214], "600 K": [906, 709, 511, 317], "900 K": [966, 768, 569, 373]}, "seebeck_coefficient_with_scattering_by_density_of_states_microvolt_per_K": {"300 K": [956, 758, 561, 373], "600 K": [988, 790, 591, 390], "900 K": [967, 769, 570, 367]}, "seebeck_coefficient_by_axis_microvolt_per_K": {"a": {"300 K": [812, 614, 415, 215], "600 K": [907, 709, 511, 317], "900 K": [961, 763, 565, 368]}, "c": {"300 K": [806, 608, 409, 207], "600 K": [901, 704, 507, 313], "900 K": [994, 797, 599, 404]}}, "conductivity_over_relaxation_time_1e18_per_ohm_m_s": {"300 K": [0.00068, 0.0068, 0.067, 0.62], "600 K": [0.00052, 0.0052, 0.052, 0.51], "900 K": [0.00064, 0.0064, 0.065, 0.66]}, "conductivity_over_relaxation_time_by_axis_1e18_per_ohm_m_s": {"a": {"300 K": [0.00088, 0.0088, 0.087, 0.8], "600 K": [0.00069, 0.0069, 0.068, 0.67], "900 K": [0.00084, 0.0084, 0.084, 0.85]}, "c": {"300 K": [0.00027, 0.0027, 0.027, 0.25], "600 K": [0.00019, 0.0019, 0.019, 0.19], "900 K": [0.00025, 0.0025, 0.025, 0.26]}}, "fermi_level_below_the_valence_band_top_eV": {"300 K": [-0.21, -0.15, -0.09, -0.03], "600 K": [-0.45, -0.33, -0.21, -0.09], "900 K": [-0.69, -0.51, -0.34, -0.15]}, "conductivity_mass_in_electron_masses": {"300 K": [42, 42, 42, 46], "600 K": [54, 54, 54, 55], "900 K": [44, 44, 44, 43]}, "seebeck_mass_in_electron_masses": {"300 K": [12, 12, 12, 11], "600 K": [12, 12, 12, 13], "900 K": [13, 13, 13, 13]}, "highest_power_factor_over_relaxation_time_1e10_W_per_m_K2_s": {"300 K": 2.8, "600 K": 5.1, "900 K": 9.1}, "doping_at_that_power_factor_per_cm3": {"300 K": 1e+21, "600 K": 1e+21, "900 K": 1e+21}, "seebeck_coefficient_at_that_power_factor_microvolt_per_K": {"300 K": 214, "600 K": 317, "900 K": 373}, "gap_of_these_bands_eV": 6.35}, "structure": {"cell": {"a": 9.269, "c": 7.2}, "sites": [["Er", "3a", 0, 0, 0], ["Al", "9d", 0.5556, 0, 0], ["B", "3b", 0, 0, 0.5], ["B", "9e", 0.4435, 0, 0.5], ["O", "9e", 0.5918, 0, 0.5], ["O", "9e", 0.8512, 0, 0.5], ["O", "18f", 0.0328, 0.2159, 0.1867]], "relaxed_in": "r²SCAN", "starting_structure": "a measured one from the Crystallography Open Database"}, "ground_state": {"method": "r²SCAN", "program": "our DFT code", "energy_above_hull_meV_per_atom": 0, "magnetic_order_without_4f_moments": "none"}, "notes_on_the_results": {"notes": ["The holes are so heavy that they may hop rather than move in bands, which the calculation assumes.", "The bands have a gap of 6.35 eV, against a gap of 6.37 eV without spin–orbit coupling. The 4f electrons of Er are held in the core. That leaves out their moments, which would scatter the carriers, and their levels, which may lie in the gap and trap them.", "Within 0.3 eV of their top, the valence bands have maxima at the zone-boundary point k = (0.5, 0.5, 0) (one valley), at a point near k = (0, 0, 0.21) (2 valleys, in one spin–orbit branch, 0.07 eV lower), at Γ (one valley, in one spin–orbit branch, 0.09 eV lower) and at Γ (one valley, 0.11 eV lower). Here k is in the reciprocal axes of the conventional cell. Valleys with a barrier of under 15 meV between them count as one. Where the coupling parts the spins, a valley that is named for a point may lie beside it.", "The highest power factor is sought among the dopings of 10¹⁷ to 10²¹ per cm³ that give the coefficient the carriers' own sign, and leave the Fermi level within 0.5 eV of the gap. At 300, 600 and 900 K it is still rising at one of those limits."]}, "run_times": {"this_property": ["VASP, r²SCAN single point, 2 runs (20 atoms): 77 s (28 k-points, light settings) and 2.8 min (5×5×5 k-mesh) on 4 vCPUs (Intel Xeon).", "VASP, r²SCAN single point with band energies (20 atoms, 4×4×4 k-mesh, bands at 140 k-points): 13 min on 4 vCPUs (Intel Xeon).", "VASP, r²SCAN+SOC single point with band energies, 2 runs (20 atoms, 4×4×4 k-mesh): 13 min (bands at 34 k-points) and 26 min (bands at 91 k-points) on 16 vCPUs (AMD EPYC).", "BoltzTraP2, band interpolation and Boltzmann transport (20 atoms, 26 bands, 85 irreducible k-points): 9 s on 4 vCPUs (AMD EPYC).", "BoltzTraP2, band interpolation and search for valleys (20 atoms, 26 bands, 85 irreducible k-points): 3 s on 4 vCPUs (AMD EPYC).", "Together these used 12 vCPU-hours."]}}